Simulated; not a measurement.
{"series": "β-Hydride elimination from NEt2 in MMe2(NEt2), in the gas", "what_changes": "the central atom, M", "about": "These values are gathered from the members' own records, and the series may have further members that aren't given here. A pair of members is compared in the methods that have both. The methods disagree on it if two put it in opposite orders, each by more than any stated margin, and it's otherwise too close to tell if one is within that margin. Signs are counted likewise. A percentage is null where the mean size is within the margin. Agreement between methods doesn't show that they're right.", "quantities": [{"quantity": "the reaction's enthalpy at 298 K, in kJ/mol", "methods_and_checks": ["Single points, in Gaussian bases, on PBE0-D3(BJ) structures, with shared vibrational and spin–orbit terms. CCSD(T) is in a triple-zeta basis, with MP2's correction to quadruple zeta. A member may never have been made. The check that follows covers only the members that are marked as within it. On 16 measured enthalpies of reductive elimination (of H2, CH4, SiH4 or a halogen, mostly from groups 13 and 14), ωB97M-V is off by a mean of 11 kJ/mol (3.7%), and passes the marks that were set beforehand."], "members": [{"member": "BMe2(NEt2)", "ωB97M-V": 208.9, "PBE0-D3(BJ)": 215.3, "r²SCAN-D4": 205.8, "ωB97M(2)": 210.6, "CCSD(T)": 209.4}, {"member": "AlMe2(NEt2)", "ωB97M-V": 165.5, "PBE0-D3(BJ)": 171.1, "r²SCAN-D4": 166.6, "ωB97M(2)": 165.0, "CCSD(T)": 165.9}, {"member": "GaMe2(NEt2)", "ωB97M-V": 119.8, "PBE0-D3(BJ)": 127.4, "r²SCAN-D4": 122.0, "ωB97M(2)": 125.0, "CCSD(T)": 127.2}, {"member": "InMe2(NEt2)", "ωB97M-V": 87.6, "PBE0-D3(BJ)": 95.5, "r²SCAN-D4": 91.0, "ωB97M(2)": 94.0, "CCSD(T)": 95.3}], "agreement": {"margin": 4.0, "all methods": {"on_each_member's_sign": {"agree": 4, "disagree": 0}, "on_each_pair's_order": {"agree": 6, "disagree": 0}}, "PBE0-D3(BJ) against ωB97M-V": {"on_each_member's_sign": {"agree": 4, "disagree": 0}, "on_each_pair's_order": {"agree": 6, "disagree": 0}, "mean_difference": 6.88, "mean_absolute_difference_as_percent_of_the_mean_size": 4.7, "mean_absolute_difference_in_changes_between_members_as_percent_of_their_mean_size": 2.0}, "r²SCAN-D4 against ωB97M-V": {"on_each_member's_sign": {"agree": 4, "disagree": 0}, "on_each_pair's_order": {"agree": 6, "disagree": 0}, "mean_difference": 0.9, "mean_absolute_difference_as_percent_of_the_mean_size": 1.7, "mean_absolute_difference_in_changes_between_members_as_percent_of_their_mean_size": 5.0}, "ωB97M(2) against ωB97M-V": {"on_each_member's_sign": {"agree": 4, "disagree": 0}, "on_each_pair's_order": {"agree": 6, "disagree": 0}, "mean_difference": 3.2, "mean_absolute_difference_as_percent_of_the_mean_size": 2.4, "mean_absolute_difference_in_changes_between_members_as_percent_of_their_mean_size": 5.9}, "CCSD(T) against ωB97M-V": {"on_each_member's_sign": {"agree": 4, "disagree": 0}, "on_each_pair's_order": {"agree": 6, "disagree": 0}, "mean_difference": 4.0, "mean_absolute_difference_as_percent_of_the_mean_size": 2.8, "mean_absolute_difference_in_changes_between_members_as_percent_of_their_mean_size": 7.0}}}, {"quantity": "the saddle point's enthalpy over the separate reactants at 298 K, in kJ/mol", "methods_and_checks": ["Single points, in Gaussian bases, on PBE0-D3(BJ) structures, with shared vibrational and spin–orbit terms. CCSD(T) is in a triple-zeta basis, with MP2's correction to quadruple zeta. A member may never have been made. The check that follows covers only the members that are marked as within it. A check on 9 measured activation energies (of β-hydride elimination from alkyls of B, Al and Ga, and of the decay of SiH4, Si2H6 and GeH4) missed its marks, as only 5 gave a saddle in PBE0. With ωB97M-V added for such saddles, 9 of the same cases give one, and ωB97M-V is off by a mean of 10 kJ/mol (6.3%), and most on Si2H6, whose saddle lies under its products. Its changes between like molecules are 83% off, and too few are clear for a verdict."], "members": [{"member": "BMe2(NEt2)", "ωB97M-V": 230.4, "PBE0-D3(BJ)": 229.6, "r²SCAN-D4": 220.3, "ωB97M(2)": 232.2, "CCSD(T)": 231.9}, {"member": "AlMe2(NEt2)", "note": "In enthalpy the saddle lies below the separate products, so parting those takes more than this barrier.", "ωB97M-V": 141.0, "PBE0-D3(BJ)": 133.6, "r²SCAN-D4": 121.6, "ωB97M(2)": 144.7, "CCSD(T)": 144.8}, {"member": "GaMe2(NEt2)", "ωB97M-V": 147.6, "PBE0-D3(BJ)": 142.5, "r²SCAN-D4": 129.9, "ωB97M(2)": 150.2, "CCSD(T)": 149.7}, {"member": "InMe2(NEt2)", "ωB97M-V": 121.9, "PBE0-D3(BJ)": 119.9, "r²SCAN-D4": 106.3, "ωB97M(2)": 124.6, "CCSD(T)": 124.1}], "agreement": {"margin": 4.0, "all methods": {"on_each_member's_sign": {"agree": 4, "disagree": 0}, "on_each_pair's_order": {"agree": 6, "disagree": 0}}, "PBE0-D3(BJ) against ωB97M-V": {"on_each_member's_sign": {"agree": 4, "disagree": 0}, "on_each_pair's_order": {"agree": 6, "disagree": 0}, "mean_difference": -3.83, "mean_absolute_difference_as_percent_of_the_mean_size": 2.4, "mean_absolute_difference_in_changes_between_members_as_percent_of_their_mean_size": 6.9}, "r²SCAN-D4 against ωB97M-V": {"on_each_member's_sign": {"agree": 4, "disagree": 0}, "on_each_pair's_order": {"agree": 6, "disagree": 0}, "mean_difference": -15.7, "mean_absolute_difference_as_percent_of_the_mean_size": 9.8, "mean_absolute_difference_in_changes_between_members_as_percent_of_their_mean_size": 9.0}, "ωB97M(2) against ωB97M-V": {"on_each_member's_sign": {"agree": 4, "disagree": 0}, "on_each_pair's_order": {"agree": 6, "disagree": 0}, "mean_difference": 2.7, "mean_absolute_difference_as_percent_of_the_mean_size": 1.7, "mean_absolute_difference_in_changes_between_members_as_percent_of_their_mean_size": 1.7}, "CCSD(T) against ωB97M-V": {"on_each_member's_sign": {"agree": 4, "disagree": 0}, "on_each_pair's_order": {"agree": 6, "disagree": 0}, "mean_difference": 2.4, "mean_absolute_difference_as_percent_of_the_mean_size": 1.5, "mean_absolute_difference_in_changes_between_members_as_percent_of_their_mean_size": 2.1}}}]}